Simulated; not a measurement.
{"formula": "Y4Rh9Ge5", "space_group": "R-3m", "property": "electric field gradients and quadrupole couplings", "method": {"name": "r²SCAN", "program": "dft", "known_error": "In our tests on 74 crystals, 83 quadrupole couplings of various elements lay typically 10% from the measured ones, and within 25% four times in five, though small ones can be far off."}, "notes": ["The gradients are for atoms at rest. Vzz is the tensor's principal value of largest size. A coupling is the size of eQVzz/h, for the isotope's tabulated quadrupole moment Q (Stone, IAEA, INDC(NDS)-0833, 2021). A site's number counts its element's sites in the structure's order."], "caution": "Some of these results are doubtful; see the notes after them.", "values": {"sites": {"Y1": {"Vzz_1e21_V_per_m2": 2.05, "asymmetry": 0.0}, "Y2": {"Vzz_1e21_V_per_m2": 3.62, "asymmetry": 0.0}, "Rh1": {"Vzz_1e21_V_per_m2": -3.46, "asymmetry": 0.9}, "Rh2": {"Vzz_1e21_V_per_m2": -5.17, "asymmetry": 0.9}, "Ge1": {"Vzz_1e21_V_per_m2": -6.12, "asymmetry": 0.0, "Vzz_axis": "along c", "isotope": "73Ge", "quadrupole_coupling_size_MHz": 29.0, "highest_NQR_line_MHz": 4.84}, "Ge2": {"Vzz_1e21_V_per_m2": -9.22, "asymmetry": 0.0, "Vzz_axis": "along c", "isotope": "73Ge", "quadrupole_coupling_size_MHz": 43.7, "highest_NQR_line_MHz": 7.29}, "Ge3": {"Vzz_1e21_V_per_m2": -10.2, "asymmetry": 0.0, "Vzz_axis": "along c", "isotope": "73Ge", "quadrupole_coupling_size_MHz": 48.2, "highest_NQR_line_MHz": 8.03}}}, "structure": {"cell": {"a": 5.537, "c": 34.576}, "sites": [["Y", "6c", 0, 0, 0.3522], ["Y", "6c", 0, 0, 0.4497], ["Rh", "9d", 0.5, 0, 0.5], ["Rh", "18h", 0.1655, 0.8345, 0.7236], ["Ge", "3a", 0, 0, 0], ["Ge", "6c", 0, 0, 0.1112], ["Ge", "6c", 0, 0, 0.222]], "relaxed_in": "r²SCAN", "starting_structure": "a calculated one from the Materials Cloud three-dimensional crystals database, as copied in the data set Massive Atomic Diversity"}, "ground_state": {"method": "r²SCAN", "program": "dft", "energy_above_hull_meV_per_atom": 13, "magnetic_order": "none"}, "notes_on_the_results": {"notes": ["By Löwdin's projections, Ge1's p orbital along the axis of Vzz holds 1.01 electrons, and the two across it 0.99 each on average; Ge2's p orbital along the axis of Vzz holds 1.00 electrons, and the two across it 0.93 each on average; Ge3's p orbital along the axis of Vzz holds 1.03 electrons, and the two across it 0.93 each on average. These counts move charge from anions to cations, so they compare only between sites with like neighbours, and to about 0.03 electron. In our tests an imbalance of under 0.2 electron followed the gradient poorly.", "At Y1, Y2, Rh1 and Rh2, a coarser mesh of k-points may change the gradient by up to a quarter, or by 0.04 × 10²¹ V/m² where it is small.", "Where the asymmetry is near 1, Vzz's sign and axis say little."]}, "run_times": {"this_property": ["r²SCAN single point with electric field gradients, 2 runs (18 atoms): 14 s (392 k-points) and 22 s (722 k-points) on 16 vCPUs (AMD EPYC).", "r²SCAN single point (18 atoms, 392 k-points): 19 s on 16 vCPUs (AMD EPYC).", "Together these used 15 vCPU-minutes."]}}